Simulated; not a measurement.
{"series": "Reduction of Cu(II) with 3 × L, at a net charge of −1, to Cu(I), with no proton", "what_changes": "the ligand L", "about": "These values are gathered from the members' own records, and the series may have further members that aren't given here. A pair of members is compared in the methods that have both. The methods disagree on it if two put it in opposite orders, each by more than any stated margin, and it's otherwise too close to tell if one is within that margin. Signs are counted likewise. A percentage is null where the mean size is within the margin. Agreement between methods doesn't show that they're right.", "quantities": [{"quantity": "standard potential against the hydrogen electrode, in V, with 12 outer waters", "methods_and_checks": ["Single points in def2-TZVPD and SMD water, with any CCSD(T) in a local approximation (DLPNO) and near its basis limit, on B3LYP-D4's structures and vibrations of the lowest forms that a learned potential proposed, at 25 °C. Any CCSD(T) has ωB97M-V's outer waters. All methods share their arrangements, which scatter by about 6 kJ/mol a solute, so small differences between members may be chance. Against 76 potentials that were measured, or follow from measured constants, ωB97M-V's values with 12 outer waters were 0.20 V off on average (34% of their mean size), with a mean error of +0.12. The other methods' average misses were: PBE0-D3(BJ) 0.19, r²SCAN-D4 0.31, CCSD(T) 0.08 (on 12). Between like-charged cases that differ only in the ion or the ligand, the 104 changes were off by 35% of their measured mean size, and 96% of the 83 of 0.2 V or more had the right sign. Within one oxidation state, the 46 changes were off by 14% of their measured mean size, and 100% of the 35 of 0.2 V or more had the right sign. The check of ωB97M-V, whose marks were 0.3 V, 50% and 85%, was passed."], "members": [{"member": "acetate", "note": "[Cu(C₂H₃O₂)₃(H₂O)₂]⁻ + e⁻ ⇌ [Cu(C₂H₃O₂)₃]²⁻ + 2 H₂O.", "ωB97M-V": -0.05, "PBE0-D3(BJ)": 0.04, "r²SCAN-D4": -0.18}, {"member": "fluoride", "note": "[CuF₃(H₂O)₃]⁻ + e⁻ ⇌ [CuF₃]²⁻ + 3 H₂O. Its record lists a doubt.", "ωB97M-V": -0.15, "PBE0-D3(BJ)": -0.07, "r²SCAN-D4": -0.31}, {"member": "nitrate", "note": "[Cu(NO₃)₃(H₂O)₃]⁻ + e⁻ ⇌ [Cu(NO₃)₃(H₂O)]²⁻ + 2 H₂O.", "ωB97M-V": 0.1, "PBE0-D3(BJ)": 0.16, "r²SCAN-D4": -0.06}], "agreement": {"margin": 0.05, "all methods": {"on_each_member's_sign": {"agree": 1, "disagree": 1, "too_close_to_tell": 1}, "on_each_pair's_order": {"agree": 3, "disagree": 0}}, "PBE0-D3(BJ) against ωB97M-V": {"on_each_member's_sign": {"agree": 2, "disagree": 0, "too_close_to_tell": 1}, "on_each_pair's_order": {"agree": 3, "disagree": 0}, "mean_difference": 0.0767, "mean_absolute_difference_as_percent_of_the_mean_size": 76.7, "mean_absolute_difference_in_changes_between_members_as_percent_of_their_mean_size": 12.0}, "r²SCAN-D4 against ωB97M-V": {"on_each_member's_sign": {"agree": 1, "disagree": 1, "too_close_to_tell": 1}, "on_each_pair's_order": {"agree": 3, "disagree": 0}, "mean_difference": -0.15, "mean_absolute_difference_as_percent_of_the_mean_size": 150.0, "mean_absolute_difference_in_changes_between_members_as_percent_of_their_mean_size": 12.0}}}, {"quantity": "standard potential against the hydrogen electrode, in V, with no outer waters", "methods_and_checks": ["Single points in def2-TZVPD and SMD water, with any CCSD(T) in a local approximation (DLPNO) and near its basis limit, on B3LYP-D4's structures and vibrations of the lowest forms that a learned potential proposed, at 25 °C. Each species' form was chosen by ωB97M-V, allowing for outer waters, and so needn't be its lowest without them, or in another method. Against 76 potentials that were measured, or follow from measured constants, ωB97M-V's values with no outer waters were 0.47 V off on average (83% of their mean size), with a mean error of +0.43. The other methods' average misses were: PBE0-D3(BJ) 0.36, r²SCAN-D4 0.27, LC-ωPBE-D3(BJ) 0.44, CCSD(T) 0.29 (on 12). Between like-charged cases that differ only in the ion or the ligand, the 104 changes were off by 29% of their measured mean size, and 99% of the 83 of 0.2 V or more had the right sign. Within one oxidation state, the 46 changes were off by 18% of their measured mean size, and 100% of the 35 of 0.2 V or more had the right sign. The check of ωB97M-V, whose marks were 0.3 V, 50% and 85%, was missed."], "members": [{"member": "acetate", "note": "[Cu(C₂H₃O₂)₃(H₂O)₂]⁻ + e⁻ ⇌ [Cu(C₂H₃O₂)₃]²⁻ + 2 H₂O.", "ωB97M-V": -0.09, "PBE0-D3(BJ)": -0.37, "r²SCAN-D4": -0.58, "LC-ωPBE-D3(BJ)": -0.04}, {"member": "fluoride", "note": "[CuF₃(H₂O)]⁻ + e⁻ ⇌ [CuF₃]²⁻ + H₂O. Its record lists a doubt.", "ωB97M-V": -0.41, "PBE0-D3(BJ)": -0.64, "r²SCAN-D4": -0.78, "LC-ωPBE-D3(BJ)": -0.37}, {"member": "nitrate", "note": "[Cu(NO₃)₃(H₂O)₂]⁻ + e⁻ ⇌ [Cu(NO₃)₃]²⁻ + 2 H₂O.", "ωB97M-V": 0.51, "PBE0-D3(BJ)": 0.31, "r²SCAN-D4": 0.06, "LC-ωPBE-D3(BJ)": 0.58}], "agreement": {"margin": 0.05, "all methods": {"on_each_member's_sign": {"agree": 2, "disagree": 0, "too_close_to_tell": 1}, "on_each_pair's_order": {"agree": 3, "disagree": 0}}, "PBE0-D3(BJ) against ωB97M-V": {"on_each_member's_sign": {"agree": 3, "disagree": 0}, "on_each_pair's_order": {"agree": 3, "disagree": 0}, "mean_difference": -0.237, "mean_absolute_difference_as_percent_of_the_mean_size": 70.3, "mean_absolute_difference_in_changes_between_members_as_percent_of_their_mean_size": 8.7}, "r²SCAN-D4 against ωB97M-V": {"on_each_member's_sign": {"agree": 3, "disagree": 0}, "on_each_pair's_order": {"agree": 3, "disagree": 0}, "mean_difference": -0.437, "mean_absolute_difference_as_percent_of_the_mean_size": 129.7, "mean_absolute_difference_in_changes_between_members_as_percent_of_their_mean_size": 13.0}, "LC-ωPBE-D3(BJ) against ωB97M-V": {"on_each_member's_sign": {"agree": 2, "disagree": 0, "too_close_to_tell": 1}, "on_each_pair's_order": {"agree": 3, "disagree": 0}, "mean_difference": 0.0533, "mean_absolute_difference_as_percent_of_the_mean_size": 15.8, "mean_absolute_difference_in_changes_between_members_as_percent_of_their_mean_size": 3.3}}}]}